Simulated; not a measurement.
{"formula": "WCo3", "space_group": "P-6m2", "property": "pair of antisites", "of": {"defect": "Co and W on each other's sites", "charge": 0}, "method": {"name": "r²SCAN supercell, relaxed in a fixed cell", "program": "dft", "known_error": "It wasn't checked against measurement; in seven tests a larger cell changed it by up to 0.34 eV, and may change it by more where the two atoms aren't neighbours or leave their sites."}, "notes": ["An element's sites are numbered in the order in which the structure lists them.", "The values leave out spin–orbit coupling.", "The remaining notes are on the crystal's structure and ground state.", "r²SCAN can give a metal moments that are too large, or that the real one lacks, and can choose the wrong order."], "structure": {"cell": {"a": 2.624, "c": 8.227}, "sites": [["W", "1a", 0, 0, 0], ["Co", "1b", 0, 0, 0.5], ["Co", "2h", "1/3", "2/3", 0.2674]], "relaxed_in": "r²SCAN", "starting_structure": "an ordered model of a disordered alloy, made by putting other elements into a structure from the Materials Project or the Crystallography Open Database and relaxing it with the learned potential PET-OMat"}, "values": {"energy_to_exchange_two_nearby_atoms_eV": null}, "ground_state": {"method": "r²SCAN", "program": "dft", "energy_above_hull_meV_per_atom": 305, "magnetic_order": "antiferromagnetic"}, "notes_on_the_results": {"notes": ["Its energy isn't settled. The relaxation of its likeliest form didn't finish, and that may lie lower than the rest. In a supercell of 104 atoms that repeats every 9.5 Å, the calculation gave −0.76 eV for the exchange of Co1–W (4.11 Å). The cell's net moment changed by 2.79 μB. A lone swap's energy in this crystal may be very different, so nothing here counts as a value. A learned potential (PET-OMat) gave DFT its first guess.", "The remaining notes are on the crystal's structure and ground state.", "Another structure of this formula, a measured one (COD 1524836) in space group P6_3/mmc, lies 217 meV per atom below the crystal."]}, "run_times": {"this_property": ["The learned potential PET-OMat, relaxations of a supercell with an antisite pair (104 atoms, 2 defect positions): 33 s on 16 vCPUs (AMD EPYC).", "r²SCAN relaxation in a fixed cell, unfinished (104 atoms, 18 k-points, spin-polarised): 5.2 h on 16 vCPUs (AMD EPYC).", "r²SCAN relaxation in a fixed cell, 2 runs (104 atoms, 18 k-points, spin-polarised): 9.1 min (5 steps) and 15 min (8 steps) on 16 vCPUs (AMD EPYC).", "r²SCAN single point, 4 runs (spin-polarised): from 18 s (8 atoms, 234 k-points) to 5.0 min (104 atoms, 18 k-points) on 16 vCPUs (AMD EPYC), summing to 11 min.", "r²SCAN single point (104 atoms, 108 k-points, spin-polarised): 28 min on 32 vCPUs (Intel Xeon).", "r²SCAN single point, with its SCF unconverged, 2 runs (104 atoms, 18 k-points, spin-polarised): 4.7 to 12 h each on 16 vCPUs (AMD EPYC).", "r²SCAN single point, out of memory (104 atoms, 18 k-points, spin-polarised): 13 s on 32 vCPUs (AMD EPYC).", "Together these used 376 vCPU-hours.", "Its runs, timed or not, include those on the perfect crystal."]}}